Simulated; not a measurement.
{"formula": "ThO2", "space_group": "Fm-3m", "property": "band gap under pressure", "method": {"name": "r²SCAN, from cells of slightly less and more volume with the shape and atoms relaxed, at 0 K", "program": "dft", "known_error": "In our tests of r²SCAN on nine mostly stiff crystals without moments, the gap's dE/d ln V was on average 1.0 eV from the measured one and its dE/dP 7 meV per GPa, though a soft crystal's error per GPa can be many times that."}, "notes": ["The slopes leave out spin–orbit coupling, which can change them.", "The remaining notes are on the crystal's structure and ground state.", "The gap in r²SCAN is typically 20 to 30% too narrow, by our tests."], "structure": {"cell": {"a": 5.602}, "sites": [["Th", "4a", 0, 0, 0], ["O", "8c", 0.25, 0.25, 0.25]], "relaxed_in": "r²SCAN", "starting_structure": "a measured one from the Crystallography Open Database"}, "values": {"gap_slope_with_pressure_meV_per_GPa": 8.0, "gap_slope_with_log_volume_eV": -1.59, "least_direct_gap_slope_with_log_volume_eV": -1.63, "hydrostatic_bulk_modulus_GPa": 200}, "measured": ["The measured bulk modulus is 193 GPa, at 298 K, from the elastic constants, on a single crystal (assessed by Belle and Berman, WAPD-TM-1340, 1978).", "Crystals usually soften as they warm, so a modulus that is measured at room temperature tends to lie below the true one at 0 K.", "Measured: bulk modulus 193 GPa (fluorite, single crystal, from stiffness constants).", "Measured: bulk modulus 196 GPa (fluorite, 298 K)."], "ground_state": {"method": "r²SCAN", "program": "dft", "energy_above_hull_meV_per_atom": 0, "band_gap_eV": 4.91, "band_gap_with_spin_orbit_eV": 4.91, "magnetic_order": "none"}, "notes_on_the_results": {"notes": ["With 2% less and more volume (steps of 0.02 in ln V), and the shape and atoms relaxed, the pressure changes by +4.17 and −3.84 GPa, which is a bulk modulus of 200 GPa.", "The r²SCAN gap changes by +30 meV when squeezed and by −34 meV when stretched, so dE/d ln V is −1.59 eV and dE/dP is 8.0 meV per GPa.", "The least direct gap changes by +31 meV when squeezed and by −35 meV when stretched, so its dE/d ln V is −1.63 eV and its dE/dP is 8.2 meV per GPa."]}, "run_times": {"this_property": ["r²SCAN relaxation in a fixed cell, 3 runs (3 atoms, 1,024 k-points, 1 step): 6 s each on 4 vCPUs (AMD EPYC), summing to 18 s.", "r²SCAN single point with band energies, 3 runs (3 atoms, 6×6×6 k-mesh, bands at 36 k-points): 4 to 5 s each on 4 vCPUs (AMD EPYC), summing to 13 s.", "Together these used 2.1 vCPU-minutes."]}}